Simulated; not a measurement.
{"material": "Mo₃Si on BeTe(001)", "family": "semiconductors under one contact", "design": {"semiconductor": "BeTe", "face": "(001)", "contact": "Mo3Si"}, "name": "Mo₃Si on BeTe(001)", "semiconductor": "BeTe", "semiconductor_face": "(001)", "contact": "Mo3Si", "contact_structure": "A15", "contact_space_group": "Pm-3n", "spin": "none, so any magnetic order is left out", "terminating_element": null, "segregated_element": null, "method": "Periodic cells of alternating semiconductor and contact, each with two interfaces and its own orientation of the contact, which takes the strain. The learned potential PET-MAD chose each cell's endings and arrangement. Our DFT code then relaxed all but the semiconductor's middle in r²SCAN (PAW, 480 eV). A barrier joins r²SCAN's Fermi level to the bulk's HSE06 band edges through the electrostatic potential in that middle, with spin–orbit coupling in the valence edge. It and the interface energy are means of the cell's two interfaces. The interface energy is against the bulk semiconductor and the strained contact, whose strain energy is the learned potential's, at the chemical potentials given, and against the pure element for any added atoms. A relaxation has settled once its forces are under 0.12 eV/Å and the next step promises under 0.03 eV, or once they are under 0.35 eV/Å and two steps have gained under 0.03 eV.", "check_against_measurements": {"summary": "The calculated electron barriers were compared with 84 published values, for cleanly laid metals and a few silicides on 16 semiconductors, and their difference between two semiconductors under one contact was 0.42 eV off (root mean square), or 0.38 eV without two partly finished cases. Diamond, SiC, GaN and ZnO were then set aside, as their barriers had been 0.6 to 1.2 eV off in separate checks of changing the contact, and on the other eleven it was 0.30 eV off, against 0.58 eV for predicting none, with barriers that were 0.16 eV too low on average, and nearly 0.4 eV on ZnS, ZnTe and CdTe. The difference between two contacts on one III–V crystal was worse than predicting none, and so was that between two nitrides or other such compounds on Si or Ge. On Ge, counting a later comparison, six of the seven contacts that were calculated under 0.35 eV measure 0.49 to 0.60. The ordered alloys, InAs, GaSb, AlSb, AlP, BP, BAs, BeTe, CdSe, the polar faces of CdS, compound contacts on any of these but Si and Ge, hole barriers, interface energies and the effect of changing the face are unchecked.", "properties": {"electron barrier": {"bar": "missed, with an error in a change of 0.42 eV, against a bar of 0.40 and 1.50 for predicting no change, once two partly finished cases are counted", "least_change_taken_as_resolved": "0.45 eV"}}, "failed": {"a barrier's change between two contacts on one III–V crystal": "an error in a change of 0.22 eV, against a bar of 0.40 and 0.17 for predicting no change", "a barrier's change between two nitrides or other such compounds on Si or Ge": "an error in a change of 0.36 eV, against a bar of 0.40 and 0.26 for predicting no change"}}, "notes": ["with one cell, the barrier is that of the arrangement found, and another search could give a different one", "every interface is clean and at 0 K; the search lets the outer 3 to 4 Å of each crystal mix, which for a reactive metal can take up most or all of the contact, as that may be only 11 Å thick", "the search is short and can miss the lowest arrangement, and the barriers have no image lowering or band bending", "the k-mesh is shifted to leave out the zone's centre, so states at a band's very edge aren't sampled; a negative barrier means that the Fermi level lies in the band, and its size is rough", "VASP supplied the band edges' small steps from the k-mesh to the true extrema, and the spin–orbit shift"], "electron_barrier_eV": 1.94, "hole_barrier_eV": 0.47, "hse06_band_gap_eV": 2.41, "interface_energy_J_per_m2": 1.69, "values_are": "means over the cells", "cells_without_a_result": 0, "barrier_standard_error_eV": 0.28, "barrier_standard_error_is": "from the difference between a cell's two interfaces", "chemical_potentials_against_the_elements_eV": {"Be": -0.47, "Te": -0.47, "Mo": -0.22, "Si": -0.66}, "cells": [{"contact_face": "(110)", "contact_strains_percent": [0.4, -5.4], "area_angstrom2": 96.1, "formula": "Be51Mo66Si24Te54", "electron_barrier_eV": 1.94, "hole_barrier_eV": 0.47, "interface_energy_J_per_m2": 1.69, "rough_electron_barriers_at_the_semiconductors_upper_and_lower_faces_from_the_field_in_its_middle_eV": [1.66, 2.22], "k_mesh": [4, 2, 1], "largest_force_eV_per_angstrom": 0.113, "relaxation_settled": true, "thickest_mixed_layer_angstrom": 0.0, "contact_atoms": 90, "contact_atoms_over_3.6_angstrom_from_the_semiconductors": 60, "structure_from_the_learned_potential": {"lattice_angstrom": [[8.005, 0.0, 0.0], [0.0, 12.007, 0.0], [-4.016, -0.02, 39.445]], "species": ["Mo", "Mo", "Mo", "Mo", "Mo", "Mo", "Mo", "Mo", "Mo", "Mo", "Mo", "Mo", "Si", "Si", "Si", "Si", "Si", "Si", "Mo", "Mo", "Mo", "Mo", "Mo", "Mo", "Be", "Be", "Te", "Te", "Te", "Te", "Te", "Te", "Be", "Be", "Be", "Be", "Be", "Te", "Te", "Te", "Te", "Te", "Te", "Be", "Be", "Be", "Be", "Be", "Be", "Te", "Te", "Te", "Te", "Te", "Te", "Be", "Be", "Be", "Be", "Be", "Be", "Te", "Te", "Te", "Te", "Te", "Te", "Be", "Be", "Be", "Be", "Be", "Be", "Te", "Te", "Te", "Te", "Te", "Te", "Be", "Be", "Be", "Be", "Be", "Be", "Te", "Te", "Te", "Te", "Te", "Te", "Be", "Be", "Be", "Be", "Be", "Be", "Te", "Te", "Te", "Te", "Te", "Te", "Be", "Be", "Be", "Be", "Be", "Be", "Te", "Te", "Te", "Te", "Te", "Te", "Be", "Be", "Be", "Be", "Be", "Be", "Te", "Te", "Te", "Te", "Te", "Te", "Be", "Be", "Mo", "Mo", "Mo", "Mo", "Mo", "Mo", "Si", "Si", "Si", "Si", "Si", "Si", "Mo", "Mo", "Mo", "Mo", "Mo", "Mo", "Mo", "Mo", "Mo", "Mo", "Mo", "Mo", "Mo", "Mo", "Mo", "Mo", "Mo", "Mo", "Si", "Si", "Si", "Si", "Si", "Si", "Mo", "Mo", "Mo", "Mo", "Mo", "Mo", "Mo", "Mo", "Mo", "Mo", "Mo", "Mo", "Mo", "Mo", "Mo", "Mo", "Mo", "Mo", "Si", "Si", "Si", "Si", "Si", "Si", "Mo", "Mo", "Mo", "Mo", "Mo", "Mo"], "cartesian_positions_angstrom": [[2.008, 6.013, -16.093], [0.687, 8.027, -16.083], [6.01, 12.017, -16.067], [3.328, 4.001, -16.082], [7.349, 10.023, -16.04], [4.672, 2.002, -16.038], [3.324, 8.471, -15.149], [0.689, 3.556, -15.15], [3.362, 11.56, -15.126], [0.652, 0.467, -15.123], [6.034, 7.565, -15.112], [5.984, 4.463, -15.108], [4.046, 6.0, -14.471], [7.976, 6.032, -14.473], [2.652, 2.037, -14.35], [1.366, 9.994, -14.351], [5.372, 10.025, -14.337], [6.649, 2.004, -14.337], [2.049, 4.694, -13.408], [1.967, 7.334, -13.4], [7.567, 8.517, -13.39], [4.45, 3.514, -13.38], [4.801, 0.467, -13.34], [7.219, 11.562, -13.333], [4.51, 8.107, -12.908], [7.508, 3.914, -12.906], [3.925, 5.945, -11.528], [0.096, 6.071, -11.528], [4.108, 10.144, -11.355], [7.908, 1.872, -11.355], [7.924, 10.042, -11.13], [4.091, 1.978, -11.131], [2.009, 6.004, -9.929], [1.932, 1.962, -9.937], [2.077, 10.05, -9.937], [5.92, 10.01, -9.696], [6.092, 2.006, -9.698], [2.028, 8.017, -8.54], [1.983, 3.993, -8.538], [6.027, 4.092, -8.555], [5.986, 7.923, -8.556], [2.004, 12.009, -8.462], [6.006, 12.012, -8.352], [4.069, 4.001, -7.138], [7.943, 8.008, -7.14], [4.068, 7.996, -7.108], [7.945, 4.015, -7.108], [0.012, 12.0, -7.006], [3.994, 0.011, -7.004], [3.996, 2.027, -5.649], [3.998, 5.995, -5.671], [3.996, 9.989, -5.648], [0.008, 2.02, -5.648], [0.005, 6.013, -5.672], [0.008, 9.982, -5.65], [6.004, 10.006, -4.245], [6.004, 2.001, -4.245], [6.004, 6.004, -4.245], [2.001, 10.006, -4.245], [2.001, 2.001, -4.245], [2.001, 6.004, -4.245], [6.004, 12.007, -2.83], [6.004, 4.002, -2.83], [6.004, 8.005, -2.83], [2.001, 12.007, -2.83], [2.001, 4.002, -2.83], [2.001, 8.005, -2.83], [0.0, 8.005, -1.415], [0.0, 0.0, -1.415], [0.0, 4.002, -1.415], [4.002, 8.005, -1.415], [4.002, 0.0, -1.415], [4.002, 4.002, -1.415], [0.0, 10.006, 0.0], [0.0, 2.001, 0.0], [0.0, 6.004, 0.0], [4.002, 10.006, 0.0], [4.002, 2.001, 0.0], [4.002, 6.004, 0.0], [2.001, 6.004, 1.415], [2.001, 10.006, 1.415], [2.001, 2.001, 1.415], [6.004, 6.004, 1.415], [6.004, 10.006, 1.415], [6.004, 2.001, 1.415], [2.001, 8.005, 2.83], [2.001, 12.007, 2.83], [2.001, 4.002, 2.83], [6.004, 8.005, 2.83], [6.004, 12.007, 2.83], [6.004, 4.002, 2.83], [4.002, 4.002, 4.245], [4.002, 8.005, 4.245], [4.002, 0.0, 4.245], [8.005, 4.002, 4.245], [8.005, 8.005, 4.245], [8.005, 0.0, 4.245], [4.019, 6.005, 5.668], [4.004, 10.002, 5.662], [4.013, 2.001, 5.657], [-0.017, 5.999, 5.668], [-0.013, 10.004, 5.656], [8.0, 2.003, 5.662], [2.0, 6.003, 7.043], [2.008, 2.002, 7.05], [1.99, 10.004, 7.05], [6.0, 9.989, 7.091], [6.003, 2.016, 7.094], [6.002, 6.002, 7.135], [1.97, 8.0, 8.446], [2.03, 4.003, 8.445], [1.996, -0.002, 8.458], [5.998, 12.004, 8.493], [6.01, 3.985, 8.568], [5.997, 8.018, 8.565], [3.994, -0.006, 9.897], [7.999, 0.0, 9.899], [0.087, 4.024, 9.925], [3.915, 7.982, 9.92], [0.041, 7.979, 9.97], [3.958, 4.021, 9.969], [3.863, 10.029, 11.296], [0.132, 1.972, 11.295], [0.155, 5.991, 11.331], [3.865, 6.012, 11.325], [0.158, 10.05, 11.323], [3.834, 1.95, 11.321], [7.303, 10.012, 13.476], [4.684, 1.982, 13.479], [1.948, 1.354, 13.51], [2.048, 10.64, 13.516], [7.194, 5.38, 13.752], [4.799, 6.614, 13.756], [4.603, 9.327, 13.776], [7.392, 2.664, 13.779], [-0.004, 0.004, 14.592], [3.996, 11.987, 14.593], [1.338, 3.999, 14.627], [2.654, 7.993, 14.627], [5.262, 3.993, 14.628], [6.732, 7.998, 14.631], [0.734, 9.526, 15.416], [3.253, 2.463, 15.42], [0.644, 6.441, 15.438], [3.342, 5.548, 15.439], [6.022, 1.508, 15.428], [5.971, 10.481, 15.431], [1.994, -0.009, 16.296], [3.332, 9.993, 16.312], [0.657, 1.994, 16.314], [5.996, 5.993, 16.377], [7.309, 3.989, 16.382], [4.685, 8.001, 16.384], [7.337, 11.495, 17.207], [1.998, 7.493, 17.225], [4.649, 3.478, 17.213], [4.654, 0.494, 17.209], [7.343, 8.51, 17.215], [1.989, 4.495, 17.228], [1.33, 10.001, 18.081], [3.991, 5.99, 18.095], [6.658, 1.983, 18.093], [5.337, 10.009, 18.095], [-0.001, 6.002, 18.096], [2.66, 1.991, 18.085], [3.329, 8.507, 18.971], [5.986, 4.489, 18.979], [0.664, 0.493, 18.959], [3.323, 11.492, 18.959], [6.005, 7.496, 18.98], [0.657, 3.479, 18.972], [1.994, 5.993, 19.845], [4.656, 1.986, 19.853], [7.338, 10.001, 19.852], [0.667, 7.999, 19.869], [3.322, 3.986, 19.87], [5.997, -0.011, 19.868], [4.666, 9.501, 20.758], [7.334, 5.484, 20.746], [1.991, 1.481, 20.758], [1.995, 10.506, 20.758], [4.656, 6.502, 20.747], [7.325, 2.486, 20.759], [6.68, 8.004, 21.622], [1.326, 3.985, 21.638], [4.002, -0.008, 21.637], [2.665, 8.007, 21.64], [5.314, 3.987, 21.624], [-0.012, -0.007, 21.639], [0.684, 6.502, 22.486], [3.326, 2.484, 22.521], [6.01, 10.501, 22.509], [0.661, 9.501, 22.521], [3.302, 5.482, 22.49], [5.982, 1.484, 22.511]]}, "structure_relaxed_in_r2scan": {"lattice_angstrom": [[8.005, 0.0, 0.0], [0.0, 12.007, 0.0], [-4.008, -0.02, 39.438]], "species": ["Mo", "Mo", "Mo", "Mo", "Mo", "Mo", "Mo", "Mo", "Mo", "Mo", "Mo", "Mo", "Si", "Si", "Si", "Si", "Si", "Si", "Mo", "Mo", "Mo", "Mo", "Mo", "Mo", "Be", "Be", "Te", "Te", "Te", "Te", "Te", "Te", "Be", "Be", "Be", "Be", "Be", "Te", "Te", "Te", "Te", "Te", "Te", "Be", "Be", "Be", "Be", "Be", "Be", "Te", "Te", "Te", "Te", "Te", "Te", "Be", "Be", "Be", "Be", "Be", "Be", "Te", "Te", "Te", "Te", "Te", "Te", "Be", "Be", "Be", "Be", "Be", "Be", "Te", "Te", "Te", "Te", "Te", "Te", "Be", "Be", "Be", "Be", "Be", "Be", "Te", "Te", "Te", "Te", "Te", "Te", "Be", "Be", "Be", "Be", "Be", "Be", "Te", "Te", "Te", "Te", "Te", "Te", "Be", "Be", "Be", "Be", "Be", "Be", "Te", "Te", "Te", "Te", "Te", "Te", "Be", "Be", "Be", "Be", "Be", "Be", "Te", "Te", "Te", "Te", "Te", "Te", "Be", "Be", "Mo", "Mo", "Mo", "Mo", "Mo", "Mo", "Si", "Si", "Si", "Si", "Si", "Si", "Mo", "Mo", "Mo", "Mo", "Mo", "Mo", "Mo", "Mo", "Mo", "Mo", "Mo", "Mo", "Mo", "Mo", "Mo", "Mo", "Mo", "Mo", "Si", "Si", "Si", "Si", "Si", "Si", "Mo", "Mo", "Mo", "Mo", "Mo", "Mo", "Mo", "Mo", "Mo", "Mo", "Mo", "Mo", "Mo", "Mo", "Mo", "Mo", "Mo", "Mo", "Si", "Si", "Si", "Si", "Si", "Si", "Mo", "Mo", "Mo", "Mo", "Mo", "Mo"], "cartesian_positions_angstrom": [[2.003, 6.014, -16.086], [0.682, 8.032, -16.076], [6.005, 12.017, -16.064], [3.324, 3.995, -16.076], [7.35, 10.025, -16.049], [4.66, 2.002, -16.049], [3.313, 8.466, -15.119], [0.693, 3.562, -15.118], [3.348, 11.552, -15.072], [0.657, 0.475, -15.072], [6.029, 7.557, -15.05], [5.982, 4.471, -15.049], [4.04, 6.003, -14.442], [7.972, 6.025, -14.443], [2.638, 2.034, -14.326], [1.368, 9.994, -14.326], [5.385, 10.015, -14.344], [6.626, 2.013, -14.344], [2.01, 4.693, -13.379], [1.996, 7.334, -13.378], [7.614, 8.486, -13.332], [4.397, 3.541, -13.332], [4.807, 0.378, -13.243], [7.204, 11.649, -13.242], [4.496, 8.111, -12.903], [7.515, 3.915, -12.902], [3.977, 5.933, -11.523], [0.029, 6.092, -11.524], [4.142, 10.147, -11.377], [7.867, 1.876, -11.377], [7.949, 10.063, -11.108], [4.059, 1.961, -11.109], [2.002, 6.01, -9.957], [1.905, 1.957, -9.919], [2.099, 10.062, -9.92], [5.942, 10.02, -9.696], [6.066, 1.998, -9.696], [2.041, 8.014, -8.559], [1.962, 4.004, -8.558], [6.013, 4.08, -8.556], [5.995, 7.936, -8.558], [2.002, 12.012, -8.458], [6.004, 12.012, -8.361], [4.053, 4.0, -7.139], [7.954, 8.013, -7.139], [4.069, 8.0, -7.107], [7.939, 4.013, -7.107], [0.008, 11.999, -7.001], [3.996, 0.013, -7.001], [3.992, 2.03, -5.653], [3.998, 5.997, -5.681], [3.993, 9.99, -5.651], [0.01, 2.022, -5.651], [0.005, 6.015, -5.681], [0.011, 9.982, -5.653], [6.004, 10.006, -4.245], [6.004, 2.001, -4.245], [6.004, 6.004, -4.245], [2.001, 10.006, -4.245], [2.001, 2.001, -4.245], [2.001, 6.004, -4.245], [6.004, 12.007, -2.83], [6.004, 4.002, -2.83], [6.004, 8.005, -2.83], [2.001, 12.007, -2.83], [2.001, 4.002, -2.83], [2.001, 8.005, -2.83], [0.0, 8.005, -1.415], [0.0, 0.0, -1.415], [0.0, 4.002, -1.415], [4.002, 8.005, -1.415], [4.002, 0.0, -1.415], [4.002, 4.002, -1.415], [0.0, 10.006, 0.0], [0.0, 2.001, 0.0], [0.0, 6.004, 0.0], [4.002, 10.006, 0.0], [4.002, 2.001, 0.0], [4.002, 6.004, 0.0], [2.001, 6.004, 1.415], [2.001, 10.006, 1.415], [2.001, 2.001, 1.415], [6.004, 6.004, 1.415], [6.004, 10.006, 1.415], [6.004, 2.001, 1.415], [2.001, 8.005, 2.83], [2.001, 12.007, 2.83], [2.001, 4.002, 2.83], [6.004, 8.005, 2.83], [6.004, 12.007, 2.83], [6.004, 4.002, 2.83], [4.002, 4.002, 4.245], [4.002, 8.005, 4.245], [4.002, 0.0, 4.245], [8.005, 4.002, 4.245], [8.005, 8.005, 4.245], [8.005, 0.0, 4.245], [4.021, 6.007, 5.671], [4.007, 10.001, 5.666], [4.018, 2.002, 5.658], [-0.02, 5.998, 5.671], [-0.017, 10.004, 5.658], [8.0, 2.005, 5.666], [2.001, 6.001, 7.038], [2.013, 1.999, 7.044], [1.988, 10.004, 7.044], [6.001, 9.986, 7.096], [6.004, 2.017, 7.096], [6.003, 6.001, 7.138], [1.968, 8.0, 8.438], [2.033, 4.002, 8.438], [2.0, -0.003, 8.456], [6.002, 12.005, 8.495], [6.004, 3.988, 8.583], [6.002, 8.014, 8.582], [3.997, -0.02, 9.881], [8.007, 0.013, 9.881], [0.094, 4.024, 9.896], [3.907, 7.976, 9.895], [0.057, 7.995, 9.969], [3.943, 4.003, 9.968], [3.892, 10.001, 11.281], [0.107, 1.997, 11.281], [0.208, 5.977, 11.327], [3.794, 6.022, 11.325], [0.188, 10.078, 11.314], [3.809, 1.92, 11.315], [7.222, 9.995, 13.414], [4.78, 1.994, 13.415], [1.925, 1.296, 13.445], [2.071, 10.694, 13.445], [7.197, 5.386, 13.741], [4.803, 6.604, 13.743], [4.589, 9.376, 13.806], [7.412, 2.613, 13.807], [-0.006, -0.002, 14.596], [4.001, 11.991, 14.596], [1.349, 4.007, 14.624], [2.646, 7.982, 14.624], [5.271, 3.987, 14.601], [6.73, 8.003, 14.601], [0.72, 9.539, 15.374], [3.275, 2.45, 15.374], [0.657, 6.457, 15.418], [3.338, 5.532, 15.419], [6.04, 1.514, 15.423], [5.959, 10.475, 15.423], [1.998, -0.009, 16.305], [3.323, 9.98, 16.345], [0.673, 2.009, 16.345], [6.0, 5.994, 16.382], [7.316, 3.991, 16.399], [4.685, 7.997, 16.399], [7.332, 11.503, 17.222], [1.993, 7.488, 17.23], [4.642, 3.458, 17.208], [4.668, 0.485, 17.222], [7.358, 8.531, 17.208], [2.002, 4.5, 17.231], [1.334, 10.008, 18.086], [4.001, 5.988, 18.097], [6.662, 1.989, 18.1], [5.338, 9.999, 18.101], [-0.006, 6.0, 18.097], [2.66, 1.98, 18.086], [3.322, 8.504, 18.99], [5.984, 4.488, 18.982], [0.656, 0.493, 18.977], [3.338, 11.495, 18.977], [6.016, 7.499, 18.982], [0.673, 3.484, 18.99], [1.998, 5.994, 19.848], [4.66, 1.988, 19.868], [7.339, 9.999, 19.868], [0.672, 8.0, 19.866], [3.323, 3.988, 19.866], [6.0, -0.01, 19.88], [4.679, 9.502, 20.762], [7.338, 5.492, 20.752], [2.0, 1.484, 20.77], [1.995, 10.504, 20.77], [4.662, 6.496, 20.752], [7.32, 2.486, 20.762], [6.674, 7.993, 21.628], [1.317, 3.984, 21.649], [4.006, -0.011, 21.653], [2.678, 8.003, 21.648], [5.325, 3.995, 21.628], [-0.011, -0.008, 21.653], [0.698, 6.515, 22.495], [3.328, 2.514, 22.512], [6.028, 10.501, 22.527], [0.667, 9.473, 22.512], [3.296, 5.472, 22.495], [5.972, 1.487, 22.527]]}}], "notes_on_the_results": {"notes": ["the chemical potentials given are in the middle of the range that the two crystals allow; the search could add or remove atoms at those, as if from a reservoir, and the interface energy includes what that gained; had the two crystals been their only source, with pure elements left over, the same cells would give about 1.9 J/m², or less if those elements reacted in turn"]}, "run_times": ["structure search with the learned potential PET-MAD (195 atoms): 1,234 s on 16 vCPUs (AMD EPYC).", "r²SCAN relaxation in our DFT code (195 atoms): 373 s on 16 vCPUs (AMD EPYC).", "r²SCAN single point in our DFT code (195 atoms): 296 s on 60 vCPUs (AMD EPYC)."]}